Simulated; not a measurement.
{"formula": "C12H16N6Zn", "space_group": "Fddd", "property": "orbital make-up of the electronic states", "method": {"name": "r²SCAN+rVV10, with Löwdin's projections of the states", "program": "our DFT code", "known_error": "In our tests on 61 crystals, our DFT code and VASP agreed within 0.05 eV on a centre and 1 point on a share nine times in ten, but another choice of orbitals often changes a share by 10 to 60% of itself, and typically moves a centre by 0.1 eV, or by 0.3 for an early metal's d and 0.7 for a metal's p."}, "notes": ["Our DFT code projects the states on free atoms' orbitals, made orthogonal by Löwdin's method, and our own script averages over energy, so counts and shares are approximate.", "A shell's centre is the mean energy of the middle 80% of its filled states, over all its element's atoms, and its marks are the means around their 10% and 90% points. Its count includes its share of the bonds, so a formally empty shell has one too.", "What a shell has below the lowest energy that is counted, as in the 2s bands of N, O and F, is left out, so its count can be short.", "In our tests against measurement (in arXiv:1505.05245 and arXiv:2007.11150), r²SCAN put the d states of Zn and Cd 1.6 to 3.2 eV too high.", "Energies are from the valence-band top, and states are counted down to −12 eV, or −17 for Zn 3d. A shell may have gaps between its marks, so its centre is a mean and needn't be a level. Weight in a distant band can pull a mark far out, and the centre too.", "The shares of the highest filled and the lowest empty state are means over any states that are degenerate with them. Those within 0.3 eV can differ, since a flatter band nearby can outweigh that state.", "The rest of the states lies in shells that aren't named, such as most elements' outer s, or in no orbital, as between the atoms. Most metals' empty p shells aren't projected on, so their neighbours' counts and shares take in part of that weight.", "The remaining notes are on the crystal's structure and ground state.", "In a crystal of molecules, the gap in r²SCAN+rVV10 was typically 35 to 45% narrower than by G₀W₀ in our tests."], "structure": {"origin_choice": 2, "cell": {"a": 7.293, "b": 16.014, "c": 21.84}, "sites": [["Zn", "8a", 0.125, 0.125, 0.125], ["C", "16g", 0.125, 0.125, 0.2757], ["C", "16g", 0.125, 0.125, 0.3399], ["C", "32h", 0.0367, 0.0123, 0.7133], ["C", "32h", 0.0374, 0.0557, 0.2464], ["N", "16g", 0.125, 0.125, 0.3933], ["N", "32h", 0.0203, 0.0495, 0.187], ["H", "32h", 0.0383, 0.2443, 0.4246], ["H", "32h", 0.0744, 0.2923, 0.9379], ["H", "32h", 0.1064, 0.0593, 0.7407], ["H", "32h", 0.1325, 0.2635, 0.5701]], "relaxed_in": "r²SCAN+rVV10", "starting_structure": "a measured one from the Crystallography Open Database"}, "values": {"filled_shells": {"Zn 3d": {"electrons_per_atom": 9.9, "centre_eV": -5.14, "lower_mark_eV": -6.6, "upper_mark_eV": -3.1}, "C 2p": {"electrons_per_atom": 2.7, "centre_eV": -5.31, "lower_mark_eV": -8.9, "upper_mark_eV": -2.3}, "N 2p": {"electrons_per_atom": 4.0, "centre_eV": -4.27, "lower_mark_eV": -8.4, "upper_mark_eV": -1.0}, "H 1s": {"electrons_per_atom": 0.6, "centre_eV": -5.78, "lower_mark_eV": -9.4, "upper_mark_eV": -3.5}}, "shares_within_0.3_eV_of_the_valence_band_top_percent": {"N 2p": 57, "C 2p": 34, "Zn 3d": 5, "H 1s": 1, "the rest": 4}, "shares_within_0.3_eV_of_the_conduction_band_bottom_percent": {"C 2p": 53, "N 2p": 34, "H 1s": 7, "the rest": 6}, "shares_of_the_highest_filled_state_percent": {"N 2p": 56, "C 2p": 34, "Zn 3d": 5, "H 1s": 1, "the rest": 4}, "shares_of_the_lowest_empty_state_percent": {"C 2p": 52, "N 2p": 32, "H 1s": 8, "the rest": 8}}, "ground_state": {"method": "r²SCAN+rVV10", "program": "our DFT code", "energy_above_hull_meV_per_atom": 150, "magnetic_order": "none"}, "notes_on_the_results": {"notes": ["The remaining notes are on the crystal's structure and ground state.", "Its volume ends 6% smaller than in the measured structure from which it began. The calculation leaves out thermal and zero-point expansion."]}, "run_times": {"this_property": ["Our DFT code, r²SCAN+rVV10 single point with density of states (70 atoms, 4×4×4 k-mesh, 9×9×9 k-mesh for the density of states): 2.4 min on 16 vCPUs (Intel Xeon)."]}}